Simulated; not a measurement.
{"formula": "CsTlCuCl4", "space_group": "P2_1/m", "property": "effective masses", "method": {"name": "r²SCAN+rVV10 without spin–orbit coupling or phonons, as the bare bands' conductivity masses, averaged over each edge's carriers at 300 K", "program": "The DFT code and BoltzTraP2 26.3.1"}, "notes": ["A carrier's mass is the harmonic mean over directions.", "The distance to the next band is the least at one k-point, among the states within 0.1 eV of the edge.", "The masses are averaged over magnetic domains.", "The moments are held in their order, which a real crystal may have lost at 300 K. Another order, even of nearly the same energy, can halve or double a heavy mass.", "Values are capped at 50 mₑ. A heavier mass is only rough, and the interpolation's noise can make it far too light.", "The remaining notes are on the crystal's structure and ground state.", "r²SCAN binds monovalent Cu in halides too weakly against divalent Cu and the metal, by 0.3 to 0.5 eV for each Cu atom in our tests against measurement. So it makes the real CuCl, CuBr and CuI unstable, and halides with less Cu too stable.", "Without a U, the gap in r²SCAN+rVV10 of a compound with moments on an open d shell can be several times too narrow.", "r²SCAN+rVV10 can choose the wrong magnetic order, or give one to a crystal that really has none."], "caution": "Some of these results are doubtful; see the notes after them.", "structure": {"cell": {"a": 6.077, "b": 7.276, "c": 9.339, "beta": 100.31}, "sites": [["Cs", "2e", 0.2497, 0.25, 0.4111], ["Tl", "2e", 0.6737, 0.25, 0.9651], ["Cu", "2e", 0.1131, 0.25, 0.7952], ["Cl", "2e", 0.2014, 0.25, 0.0397], ["Cl", "2e", 0.808, 0.25, 0.6239], ["Cl", "4f", 0.2657, 0.5189, 0.7483]], "relaxed_in": "r²SCAN+rVV10", "starting_structure": "a calculated one from the Alexandria database"}, "values": {"electron_mass_mₑ": "over 50", "electron_masses_by_direction_mₑ": {"at 4° from the normal to the ab plane": 47, "along b": "over 50", "at 4° from a": "over 50"}, "electron_density_of_states_mass_mₑ": 18, "effective_density_of_conduction_states_at_300_K_per_cm3": 1.9e+21, "distance_to_the_next_conduction_band_of_its_spin_eV": 0.0, "hole_mass_mₑ": 6.6, "hole_masses_by_direction_mₑ": {"along b": 3.5, "at 2° from a": 9.1, "at 2° from the normal to the ab plane": 18}, "hole_density_of_states_mass_mₑ": 8.2, "effective_density_of_valence_states_at_300_K_per_cm3": 5.9e+20, "distance_to_the_next_valence_band_of_its_spin_eV": 0.0}, "ground_state": {"method": "r²SCAN+rVV10", "program": "dft", "energy_above_hull_meV_per_atom": 35, "magnetic_order": "antiferromagnetic"}, "notes_on_the_results": {"notes": ["Electrons: 46.9 mₑ at 4° from the normal to the ab plane, 72 along b and 100 at 4° from a, with a harmonic mean of 67. Their density-of-states mass, with all bands and valleys, is 17.6 mₑ. At the edge's own wavevector, the next band of its spin lies 0.08 eV higher. Among the states within 0.1 eV of the edge, that vertical distance falls to zero.", "The gap of these bands, 0.75 eV, is well under HSE06's, 2.00, but HSE06 can overstate the gaps of such compounds, so either may be the nearer.", "The magnetic cell is twice as large as the crystal's primitive cell. That folds the bands, so the next band can be the same one, brought from another wavevector."], "on_the_method": {"known_error": "We have no test on magnets or on bands as narrow as its electrons' and holes', whose masses depend strongly on the functional, and whose real carriers often hop as small polarons."}}, "run_times": {"this_property": ["r²SCAN+rVV10 single point with band energies, 9 runs (28 atoms, 48 k-points, spin-polarised): from 54 s (bands at 20 k-points) to 6.5 min (bands at 280 k-points) on 16 vCPUs (Intel Xeon), summing to 31 min.", "BoltzTraP2, band interpolation and Boltzmann transport (28 atoms, 20 bands, 574 irreducible k-points): 23 s on 4 vCPUs (AMD EPYC).", "Together these used 8.3 vCPU-hours."]}}